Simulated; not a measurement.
{"formula": "BaCuSbTe3", "space_group": "P2_1/m", "property": "band gap", "method": {"name": "HSE06, without phonons or spin–orbit coupling, but for the values that name the coupling", "program": "dft", "known_error": "In our tests on 80 compounds of Cu or Ag, HSE06 missed the measured gap by 0.35 eV on average, and was usually too narrow."}, "notes": ["The change that spin–orbit coupling makes to the gap is from HSE06 made self-consistent with it.", "Coordinates of k are in the reciprocal axes of the conventional cell."], "structure": {"cell": {"a": 9.437, "b": 4.387, "c": 9.653, "beta": 104.2}, "sites": [["Ba", "2e", 0.1794, 0.25, 0.2498], ["Cu", "2e", 0.0658, 0.25, 0.5717], ["Sb", "2e", 0.6642, 0.25, 0.1473], ["Te", "2e", 0.1156, 0.25, 0.8661], ["Te", "2e", 0.5533, 0.25, 0.8223], ["Te", "2e", 0.7832, 0.25, 0.4703]], "relaxed_in": "r²SCAN+rVV10", "starting_structure": "a calculated one from the Alexandria database"}, "values": {"band_gap_eV": 1.05, "gap_type": "indirect", "valence_top_at": "Γ", "conduction_bottom_at": "zone-boundary point k = (0.5, 0, 0)", "least_direct_gap_eV": 1.12, "least_direct_gap_at": "zone-boundary point k = (0.5, 0, 0)", "band_gap_with_spin_orbit_eV": 0.85, "gap_type_with_spin_orbit": "indirect, but nearly direct", "least_direct_gap_with_spin_orbit_eV": 0.86}, "ground_state": {"method": "r²SCAN+rVV10", "program": "dft", "energy_above_hull_meV_per_atom": 40, "band_gap_eV": 0.56, "band_gap_with_spin_orbit_eV": 0.41, "magnetic_order": "none"}, "notes_on_the_results": {"notes": ["The coupling changes the ground state's gap by at most a third, and on average narrows its direct gaps by under a third of the least one, so the bands are taken not to be inverted by it."]}, "run_times": {"this_property": ["HSE06 single point with band energies (12 atoms, 48 k-points, bands at 2 k-points): 33 s on 32 vCPUs (Intel Xeon).", "HSE06 single point with band energies, 2 runs (12 atoms): 9 s (12 k-points, bands at 3 k-points) and 44 s (30 k-points, bands at 2 k-points) on 16 vCPUs.", "HSE06 single point (12 atoms, 48 k-points): 24 s on 32 vCPUs (Intel Xeon).", "HSE06 single point (12 atoms, 30 k-points): 34 s on 16 vCPUs (Intel Xeon).", "HSE06+SOC single point with band energies (12 atoms, 30 k-points, bands at 2 k-points): 3.4 min on 32 vCPUs (Intel Xeon).", "Together these used 2.7 vCPU-hours."]}}